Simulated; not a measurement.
{"formula": "TiNbMnCo", "space_group": "F-43m", "property": "relaxed structure and formation energy", "method": {"name": "r²SCAN", "program": "dft", "known_error": "On magnetic metals in our tests, it missed measured formation enthalpies by 0.08 eV per atom and volumes by 2% on average. Its competing phases and elements may have used any of our builds. Put on one zero, their energies agreed within 0.13 meV per atom in nine of ten, but about one magnetic run in fifty ended in another state."}, "notes": ["A learned potential took the relaxation's first steps, and DFT finished it. No distortion of lower symmetry was looked for, except any that an order of spins or orbitals brings, so the crystal may be unstable against one.", "The hull is built from a list of measured and predicted phases of these elements, in the same method. Most of those were relaxed by a learned potential and then loosely by DFT, which in a few left the potential's cell as it was.", "In our tests the cohesive energies of 22 transition metals missed by 0.4 eV per atom on average, and a compound carries its elements' errors in proportion.", "The states at the Fermi level are averaged over about 0.1 eV.", "Our list of phases has no other structure of this formula, so none was compared.", "r²SCAN puts the magnetic metals Cr, Fe and Co too low in energy beside many of their compounds, so one that has been made can seem unstable, most of all where that element is among its competing phases. In our tests, the formation energies of CoSb, Co₂P, Zr₂Co, HfCo₂, FeGe, FeSi and Cr₃Si lay about 0.1 to 0.2 eV per atom above measured ones, but those of Pt's alloys with Cr or Fe (CrPt₃, FePt, FePt₃ and Fe₃Pt) lay about as far below.", "r²SCAN can give a metal moments that are too large, or that the real one lacks, and can choose the wrong order."], "structure": {"cell": {"a": 6.036}, "sites": [["Ti", "4a", 0, 0, 0], ["Nb", "4b", 0.5, 0.5, 0.5], ["Mn", "4c", 0.25, 0.25, 0.25], ["Co", "4d", 0.75, 0.75, 0.75]], "relaxed_in": "r²SCAN", "before_relaxation": {"source": "a calculated one from the Alexandria database", "space_group": "F-43m", "cell": {"a": 6.053}, "sites": [["Ti", "4a", 0, 0, 0], ["Nb", "4b", 0.5, 0.5, 0.5], ["Mn", "4c", 0.25, 0.25, 0.25], ["Co", "4d", 0.75, 0.75, 0.75]]}}, "values": {"formation_energy_eV_per_atom": -0.154, "energy_above_hull_meV_per_atom": 75, "cohesive_energy_eV_per_atom": 4.92, "band_gap_eV": 0.0, "states_at_fermi_level_per_eV_per_atom": 0.53, "unenhanced_sommerfeld_coefficient_mJ_per_K2_per_mol_of_atoms": 1.24, "density_g_per_cm3": 7.69, "volume_Å3_per_atom": 13.75, "magnetic_order": "ferromagnetic", "kind_of_order_is_decided_in_this_method": true, "net_moment_μB_per_formula_unit": 1.12, "dimensions_of_bonding": 3, "is_polar": false, "nearest_neighbours_Å": {"Nb–Mn": 2.61, "Ti–Co": 2.61}, "neighbours": {"Ti": "4 Co at 2.61 Å, 4 Mn at 2.61 Å and 6 Nb at 3.02 Å", "Nb": "4 Mn at 2.61 Å, 4 Co at 2.61 Å and 6 Ti at 3.02 Å", "Mn": "4 Nb at 2.61 Å, 4 Ti at 2.61 Å and 6 Co at 3.02 Å", "Co": "4 Ti at 2.61 Å, 4 Nb at 2.61 Å and 6 Mn at 3.02 Å"}, "lowest_mixture_of_other_formulas": [{"formula": "Ti2MnCo3", "space_group": "P-3m1", "share_of_atoms": 0.375, "formation_energy_eV_per_atom": -0.4, "structure_is_by_analogy": true}, {"formula": "Ti2MnCo", "space_group": "P4/mmm", "share_of_atoms": 0.25, "formation_energy_eV_per_atom": -0.291, "structure_is_from": "OQMD"}, {"formula": "NbMn2", "space_group": "Ama2", "share_of_atoms": 0.188, "formation_energy_eV_per_atom": -0.037}, {"formula": "Nb", "share_of_atoms": 0.188}], "energy_above_that_mixture_meV_per_atom": 75}, "notes_on_the_results": {"notes": ["The formation energy is relative to ω-Ti (lower in r²SCAN than its usual form), bcc Nb, antiferromagnetic δ-Mn (lower in r²SCAN than its usual form) and ferromagnetic fcc Co (lower in r²SCAN than its usual form)."]}, "run_times": {"relaxation_and_ground_state": ["The learned potential PET-OMat, first guess at the structure, which DFT may not use (4 atoms): 7 s on 4 vCPUs (AMD EPYC).", "r²SCAN single point, 11 runs: from 5 s (4 atoms, 9×9×9 k-mesh, light settings) to 55 s (8 atoms, 512 k-points, spin-polarised, light settings) on 4 vCPUs (Intel Xeon), summing to 5.0 min.", "r²SCAN single point, 2 runs (16 atoms, 256 k-points, spin-polarised, light settings): 20 to 21 s each on 16 vCPUs (Intel Xeon).", "r²SCAN relaxation (4 atoms, 9×9×9 k-mesh, spin-polarised, 4 steps): 15 s on 4 vCPUs (Intel Xeon).", "r²SCAN relaxation (4 atoms, 16×16×16 k-mesh, spin-polarised, 4 steps): 16 s on 16 vCPUs (Intel Xeon).", "r²SCAN single point, 2 runs (4 atoms, spin-polarised, light settings): 22 s (9×9×9 k-mesh) and 28 s (1,024 k-points) on 4 vCPUs (Intel Xeon).", "r²SCAN single point with band energies (4 atoms, 16×16×16 k-mesh, bands at 132 k-points, spin-polarised): 36 s on 4 vCPUs (Intel Xeon).", "Together these used 42 vCPU-minutes."]}}